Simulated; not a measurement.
{"formula": "SrIn6", "space_group": "P4/nbm", "property": "electric field gradients and quadrupole couplings", "method": {"name": "r²SCAN", "program": "dft", "known_error": "In our tests on 74 crystals, 83 quadrupole couplings of various elements lay typically 10% from the measured ones, and within 25% four times in five, though small ones can be far off."}, "notes": ["The gradients are for atoms at rest. Vzz is the tensor's principal value of largest size. A coupling is the size of eQVzz/h, for the isotope's tabulated quadrupole moment Q (Stone, IAEA, INDC(NDS)-0833, 2021). A site's number counts its element's sites in the structure's order.", "Spin–orbit coupling is left out, which can move the gradients at and beside In. In our tests it moved some heavy elements' by next to nothing, and Bi's in Bi₂Se₃ by over half."], "caution": "Some of these results are doubtful; see the notes after them.", "structure": {"origin_choice": 2, "cell": {"a": 6.746, "c": 8.718}, "sites": [["Sr", "2c", 0.75, 0.25, 0], ["In", "4g", 0.25, 0.25, 0.163], ["In", "8m", 0.0698, 0.9302, 0.3534]], "relaxed_in": "r²SCAN", "starting_structure": "a calculated one from the Alexandria database"}, "values": {"sites": {"Sr": {"Vzz_1e21_V_per_m2": -1.0, "asymmetry": 0.0, "isotope": "87Sr", "quadrupole_coupling_size_MHz": 7.41, "highest_NQR_line_MHz": 1.24}, "In1": {"Vzz_1e21_V_per_m2": -0.63, "asymmetry": 0.0, "Vzz_axis": "along c (towards a neighbouring In)", "isotope": "115In", "quadrupole_coupling_size_MHz": 11.7, "highest_NQR_line_MHz": 1.95}, "In2": {"Vzz_1e21_V_per_m2": -13.5, "asymmetry": 0.67, "Vzz_axis": "towards a neighbouring In", "isotope": "115In", "quadrupole_coupling_size_MHz": 252, "highest_NQR_line_MHz": 40.5}}}, "ground_state": {"method": "r²SCAN", "program": "dft", "energy_above_hull_meV_per_atom": 0, "magnetic_order": "none"}, "notes_on_the_results": {"notes": ["At In1, a coarser mesh of k-points changes the gradient by 17%.", "By Löwdin's projections, In1's p orbital along the axis of Vzz holds 0.72 electrons, and the two across it 0.74 each on average; In2's p orbital along the axis of Vzz holds 0.74 electrons, and the two across it 0.55 each on average. These counts move charge from anions to cations, so they compare only between sites with like neighbours, and to about 0.03 electron. In our tests an imbalance of under 0.2 electron followed the gradient poorly.", "At Sr, a coarser mesh of k-points may change the gradient by up to a quarter, or by 0.04 × 10²¹ V/m² where it is small."]}, "run_times": {"this_property": ["r²SCAN single point with electric field gradients (14 atoms, 490 k-points): 16 s on 16 vCPUs (AMD EPYC).", "r²SCAN single point with electric field gradients (14 atoms, 216 k-points): 29 s on 4 vCPUs (AMD EPYC).", "r²SCAN single point (14 atoms, 216 k-points): 44 s on 4 vCPUs (AMD EPYC).", "Together these used 9.1 vCPU-minutes."]}}